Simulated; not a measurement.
{"fragment": "AlH2F", "formula": "AlH2F", "face": "RuAl(110)", "about": "Part of a network of reactions for the thermal atomic layer deposition of RuAl on itself. The slab was cut from the crystal at rev-vdW-DF2's lattice (a = 2.993 Å), and is 6.3 Å thick, with its lowest 50% of atoms held and Al and Ru outermost. In rev-vdW-DF2 its surface energy is 42% above that of the lowest face that was tried, (100), at chemical potentials midway between those of the film's equilibria with its two neighbouring solids. In rev-vdW-DF2's tests of this slab with Cl, CO and an adatom, a finer k-mesh than the energies' moved an energy of adsorption by up to 0.007 eV (0.4%), a wider cell (where the site was the same) by 0.01 eV (0.6%), and more held layers by 0.05 eV (2.7%), where the percentages are of those energies' mean size. The clean slab has no moment in rev-vdW-DF2, but r²SCAN+rVV10 has a magnetic state that is 1 meV an atom lower, which isn't used.", "method": "Plane-wave PAW DFT. rev-vdW-DF2 made the structures and vibrations, from starts that learned potentials proposed, and r²SCAN+rVV10, optB88-vdW and RPBE are single points on those structures. optB88-vdW is close kin to rev-vdW-DF2, so their agreement shows little, and RPBE has no dispersion, so it binds large fragments too weakly. A star marks what is adsorbed. Each fragment is alone in its cell on a clean face, where a film that grows is crowded and rough. Energies are electronic, with no zero-point energy unless they say so. The slab is Al32Ru32, with its lowest 32 atoms held, in a cell of 1.01 nm² by 22.5 Å, with a dipole correction. Its k-mesh is 2×2 shifted for structures and 3×3 for energies, which are extrapolated from a Gaussian smearing of 0.2 eV. Each energy had a search for lower electronic states. rev-vdW-DF2's also tested for a magnet, and the other methods have spin only where it found one. Free molecules and solids were relaxed in rev-vdW-DF2 too, in cells and meshes of their own, and each method has one cutoff for them and the slab. Atoms count as bonded within 1.22 times the sum of their covalent radii plus 0.1 Å, and hollows of different stacking aren't told apart. Wavenumbers are with the slab held still, so by the reduced mass the stretch of a bond to one of its atoms is too low, by up to about half where that atom is much the lighter.", "search": "The learned potential PET-MAD relaxed 40 starts, which were made by docking it at random sites. It then tried 16 changes to the lowest. Another learned potential relaxed 96 more starts. DFT relaxed 2 of the proposed structures.", "known_errors": ["Against 9 binding energies of H, O and small molecules on Ru, Rh and Ir, derived from measurements, the mean absolute error was 0.33 eV (29% of the mean size) in rev-vdW-DF2, 0.49 (43%) in r²SCAN+rVV10, 0.33 (29%) in optB88-vdW and 0.29 (25%) in RPBE. In rev-vdW-DF2, all of them were too strong. RPBE's error is mostly that of NH₃ and two alkanes, which it binds too weakly or not at all. In rev-vdW-DF2, 7 differences between them of over 0.2 eV (0.61 on average) were 25% off, and 100% had the right sign. So rev-vdW-DF2 missed our pass mark (0.2 eV and 25%, with differences under 50% off and 85% right in sign). Trends between faces are barely tested. No measured case had a halogen, a precursor or a large ligand, or was on Mo or a compound.", "In all 26 whole reactions that were checked against tabulated enthalpies (of metal halides, carbonyls and RuO₄), all four methods put the way from the gaseous precursor to the film too far uphill, by a mean 1.6 to 1.9 eV a molecule (47% to 57% of the mean size). Their spread doesn't show this error, and how it's shared among the steps is unknown.", "A random 75 early fragments were searched again, about three times as hard and from another seed. In rev-vdW-DF2 that found a state over 0.1 eV lower (3% of a mean formation energy) in 6 of them, by at most 0.8 eV. The larger ones among them had had about 50 to 65 starts on PET-MAD, where later ones have 112."], "first_starts_that_became_something_else_on_PET-MAD": {"AlHF* + H*": 10, "AlF* + 2 H*": 4}, "adsorption_energy_eV": {"reaction": "AlH2F(g) → AlH2F*", "rev-vdW-DF2": -3.77, "r²SCAN+rVV10": -4.31, "optB88-vdW": -3.59, "RPBE": -3.28, "range": "1.03 eV, 28% of their mean size (0.72 eV without RPBE)", "signs": "agree"}, "formation_energy_eV": {"reaction": "Al(solid) + HF(g) + 0.5 H2(g) → AlH2F*", "rev-vdW-DF2": -4.21, "r²SCAN+rVV10": -4.63, "optB88-vdW": -4.27, "RPBE": -3.7, "range": "0.93 eV, 22% of their mean size (0.42 eV without RPBE)", "signs": "agree"}, "desorption": {"about": "Whole, by detailed balance with an ideal gas, assuming that every collision sticks with no barrier, on 15 sites a nm². It may react sooner. The adsorbate's atoms vibrate harmonically on a rigid slab, with imaginary modes and those under 50 cm⁻¹ raised to that, which understates the entropy of what is loosely bound.", "°C": [200, 300, 400], "rev-vdW-DF2_zero_point_change_on_adsorbing_eV": 0.02, "free_energy_of_adsorption_at_10_Pa_eV": {"rev-vdW-DF2": [-2.57, -2.33, -2.09], "r²SCAN+rVV10": [-3.1, -2.86, -2.62], "optB88-vdW": [-2.39, -2.15, -1.91], "RPBE": [-2.08, -1.84, -1.6]}, "log10_rate_constant_per_s": {"rev-vdW-DF2": [-23.3, -16.4, -11.7], "r²SCAN+rVV10": [-29.0, -21.1, -15.6], "optB88-vdW": [-21.4, -14.9, -10.3], "RPBE": [-18.1, -12.1, -8.0], "range": [10.9, 9.0, 7.6], "range_without_RPBE": [7.6, 6.2, 5.3]}}, "in_rev-vdW-DF2": {"bonded": "Al to 2 Al and 2 Ru; H to 1 Ru (×2)", "bonds_to_the_slab_Å": {"Al1–Ru(s)": [2.43, 2.43], "Al1–Al(s)": [2.9, 2.9], "H3–Ru(s)": [1.67], "H4–Ru(s)": [1.67]}, "own_bonds_Å": {"Al1–F2": 1.66, "Al1–H3": 2.0, "Al1–H4": 1.99}, "bader_charge_e": 0.54, "bader_charges_e": {"Al1": 2.04, "F2": -0.87, "H3": -0.32, "H4": -0.32}, "work_function_eV": {"clean": 4.91, "with_it": 5.4}, "d_band_centre_of_the_bonded_atoms_when_clean_eV": -0.83, "largest_move_of_a_slab_atom_Å": 0.14, "wavenumbers_cm-1": "55 109 187 242 246 250 252 588 599 826 1768 1771", "poses_and_their_eV_above_it_on_the_structures_mesh": [["Al to 2 Al and 2 Ru; H to 1 Ru (×2)", 0.0], ["Al to 2 Al and 2 Ru; H to 1 Ru (×2)", 0.84]], "structure_Å": "Al1 0.00 0.00 1.96; F2 -0.01 0.02 3.62; H3 1.14 1.62 1.71; H4 -1.14 -1.62 1.71; Al(s) -1.71 1.21 -0.04; Al(s) 1.73 -1.22 -0.04; Ru(s) -0.90 -1.28 0.09; Ru(s) 0.91 1.27 0.09"}, "run_times": ["a search for a fragment's poses with the learned potential PET-MAD (68 atoms): 202 s on 16 vCPUs (Intel Xeon).", "relaxations with a learned potential, and not DFT (68 atoms): 18 s on one shared H100.", "rev-vdW-DF2 relaxation of a slab, 3 runs (64 to 68 atoms): 22 to 73 s each on 16 vCPUs (AMD EPYC, Intel Xeon).", "rev-vdW-DF2 single point on a slab, with a search for lower electronic states, 3 runs (64 to 68 atoms): 40 to 566 s each on 16 vCPUs (Intel Xeon).", "r²SCAN+rVV10 single point on a slab, with a search for lower electronic states, 2 runs (64 to 68 atoms): 60 to 118 s each on 16 vCPUs (AMD EPYC).", "optB88-vdW single point on a slab, with a search for lower electronic states, 2 runs (64 to 68 atoms): 26 to 61 s each on 16 vCPUs (AMD EPYC, Intel Xeon).", "RPBE single point on a slab, with a search for lower electronic states, 2 runs (64 to 68 atoms): 15 to 22 s each on 16 vCPUs (AMD EPYC, Intel Xeon).", "rev-vdW-DF2 force constants of an adsorbate by finite differences in the DFT code (68 atoms): 195 s on 16 vCPUs (AMD EPYC)."]}